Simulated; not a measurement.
{"formula": "Y5Zn2", "space_group": "C2/c", "property": "electric field gradients and quadrupole couplings", "method": {"name": "r²SCAN", "program": "dft", "known_error": "In our tests on 74 crystals, none a known magnet or with a U, 83 quadrupole couplings lay typically 10% from the measured ones, but small ones can be far off, and in four salts with nearly degenerate d orbitals Fe's Mössbauer splittings were mostly 1.6 to 3 times too large."}, "notes": ["The gradients are for atoms at rest. Vzz is the tensor's principal value of largest size. A coupling is the size of eQVzz/h, for the isotope's tabulated quadrupole moment Q (Stone, IAEA, INDC(NDS)-0833, 2021). A site's number counts its element's sites in the structure's order.", "The gradients are those of the magnetic state, whose order, uneven filling of the orbitals or slight distortion can give a site a gradient or an asymmetry that the structure's symmetry forbids. Where it makes a site's atoms differ, the largest is given. An NQR line leaves out the hyperfine field of that order, which would split it."], "caution": "Some of these results are doubtful; see the notes after them.", "structure": {"cell": {"a": 16.643, "b": 6.734, "c": 7.012, "beta": 94.4}, "sites": [["Y", "4e", 0, 0.0488, 0.25], ["Y", "8f", 0.0939, 0.3791, 0.9496], ["Y", "8f", 0.223, 0.0557, 0.2893], ["Zn", "8f", 0.1107, 0.2128, 0.5529]], "relaxed_in": "r²SCAN", "starting_structure": "a calculated one from the Alexandria database"}, "values": {"sites": {"Y1": {"Vzz_1e21_V_per_m2": -4.84, "asymmetry": 0.21}, "Y2": {"Vzz_1e21_V_per_m2": -1.91, "asymmetry": 0.36}, "Y3": {"Vzz_1e21_V_per_m2": -4.5, "asymmetry": 0.32}, "Zn": {"Vzz_1e21_V_per_m2": 4.32, "asymmetry": 0.6, "Vzz_axis": "at 34° to its shortest bond (to Y)", "isotope": "67Zn", "quadrupole_coupling_size_MHz": 12.7, "highest_NQR_line_MHz": 3.6}}}, "ground_state": {"method": "r²SCAN", "program": "dft", "energy_above_hull_meV_per_atom": 57, "magnetic_order": "ferromagnetic", "kind_of_order_is_decided_in_this_method": false}, "notes_on_the_results": {"notes": ["At Y1, Y2 and Y3, a coarser mesh of k-points may change the gradient by up to a quarter, or by 0.04 × 10²¹ V/m² where it is small.", "The remaining notes are on the crystal's structure and ground state.", "The magnetic order is undecided, since the lowest states are too close to rank with confidence. DFT often gives a metal weak moments that the real one lacks, so this one's may not be real."]}, "run_times": {"this_property": ["r²SCAN single point with electric field gradients, 2 runs (14 atoms, spin-polarised): 72 s (240 k-points) and 2.6 min (480 k-points) on 16 vCPUs (AMD EPYC)."]}}